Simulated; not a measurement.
{"formula": "SBr4", "space_group": "Ama2", "property": "electric field gradients and quadrupole couplings", "method": {"name": "r²SCAN+rVV10", "program": "dft", "known_error": "In our tests on 74 crystals, 83 quadrupole couplings of various elements lay typically 10% from the measured ones, and within 25% four times in five, though small ones can be far off."}, "notes": ["The gradients are for atoms at rest. Vzz is the tensor's principal value of largest size. A coupling is the size of eQVzz/h, for the isotope's tabulated quadrupole moment Q (Stone, IAEA, INDC(NDS)-0833, 2021). A site's number counts its element's sites in the structure's order.", "The remaining notes are on the crystal's structure and ground state.", "The gap of a halide in r²SCAN+rVV10 is typically 25 to 35% too narrow, by our tests."], "caution": "Some of these results are doubtful; see the notes after them.", "values": {"sites": {"S": {"Vzz_1e21_V_per_m2": -15.3, "asymmetry": 0.06, "isotope": "33S", "quadrupole_coupling_size_MHz": 25.7, "highest_NQR_line_MHz": 12.9}, "Br1": {"Vzz_1e21_V_per_m2": 95.2, "asymmetry": 0.02, "Vzz_axis": "towards a neighbouring S", "isotope": "79Br", "quadrupole_coupling_size_MHz": 710, "highest_NQR_line_MHz": 355}, "Br2": {"Vzz_1e21_V_per_m2": 14.2, "asymmetry": 0.83, "Vzz_axis": "along a", "isotope": "79Br", "quadrupole_coupling_size_MHz": 106, "highest_NQR_line_MHz": 58.6}, "Br3": {"Vzz_1e21_V_per_m2": 95.2, "asymmetry": 0.07, "Vzz_axis": "towards a neighbouring S", "isotope": "79Br", "quadrupole_coupling_size_MHz": 711, "highest_NQR_line_MHz": 356}}}, "structure": {"cell": {"a": 8.487, "b": 16.45, "c": 4.405}, "sites": [["S", "4b", 0.25, 0.1362, 0], ["Br", "4b", 0.25, 0.0051, 0.141], ["Br", "4b", 0.25, 0.3396, 0.867], ["Br", "8c", 0.0317, 0.1447, 0.703]], "relaxed_in": "r²SCAN+rVV10", "starting_structure": "a guess, made by putting other elements into another crystal's structure, and relaxing or resizing it with learned potentials"}, "ground_state": {"method": "r²SCAN+rVV10", "program": "dft", "energy_above_hull_meV_per_atom": 0, "magnetic_order": "none"}, "notes_on_the_results": {"notes": ["By Löwdin's projections, Br1's p orbital along the axis of Vzz holds 1.11 electrons, and the two across it 1.94 each on average; Br2's p orbital along the axis of Vzz holds 1.67 electrons, and the two across it 1.80 each on average; Br3's p orbital along the axis of Vzz holds 1.11 electrons, and the two across it 1.94 each on average. These counts move charge from anions to cations, so they compare only between sites with like neighbours, and to about 0.03 electron. In our tests such counts followed large changes of a gradient, but not always those of about 10%.", "Where the asymmetry is near 1, Vzz's sign and axis say little.", "The remaining notes are on the crystal's structure and ground state.", "The crystal's relaxation began in space group Pm with 10 atoms in the primitive cell, and ended within 0.03 Å of the higher symmetry of space group Ama2.", "Learned potentials relaxed some other structures of this formula and put them higher, and DFT didn't calculate them, so one may still be lower."]}, "run_times": {"this_property": ["r²SCAN+rVV10 single point with electric field gradients (10 atoms, 144 k-points): 29 s on 16 vCPUs (Intel Xeon).", "r²SCAN+rVV10 single point (10 atoms, 144 k-points): 7 s on 16 vCPUs (AMD EPYC).", "Together these used 9.6 vCPU-minutes."]}}